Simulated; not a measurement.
{"formula": "LaPd2Bi2", "space_group": "P4/nmm", "property": "electric field gradients and quadrupole couplings", "method": {"name": "r²SCAN+rVV10", "program": "our DFT code", "known_error": "In our tests on 74 crystals, 83 quadrupole couplings of various elements lay typically 10% from the measured ones, and within 25% four times in five, though small ones can be far off."}, "notes": ["The gradients are for atoms at rest. Vzz is the tensor's principal value of largest size. A coupling is the size of eQVzz/h, for the isotope's tabulated quadrupole moment Q (Stone, IAEA, INDC(NDS)-0833, 2021, and for Bi arXiv:2503.19488). A site's number counts its element's sites in the structure's order. The gradients are calculated with harder PAW data than usual, which can change the gradients at elements other than Bi by about a tenth.", "Spin–orbit coupling is left out, which can move the gradients at and beside Bi. In our tests it moved some heavy elements' by next to nothing, and Bi's in Bi₂Se₃ by over half."], "caution": "Some of these results are doubtful; see the notes after them.", "values": {"sites": {"La": {"Vzz_1e21_V_per_m2": 0.89, "asymmetry": 0.0, "isotope": "139La", "quadrupole_coupling_size_MHz": 4.41, "highest_NQR_line_MHz": 0.945}, "Pd1": {"Vzz_1e21_V_per_m2": -0.4, "asymmetry": 0.0, "isotope": "105Pd", "quadrupole_coupling_size_MHz": 6.43, "highest_NQR_line_MHz": 1.93}, "Pd2": {"Vzz_1e21_V_per_m2": -0.96, "asymmetry": 0.0, "isotope": "105Pd", "quadrupole_coupling_size_MHz": 15.3, "highest_NQR_line_MHz": 4.59}, "Bi1": {"Vzz_1e21_V_per_m2": -35.0, "asymmetry": 0.0, "Vzz_axis": "along c", "isotope": "209Bi", "quadrupole_coupling_size_MHz": 357, "highest_NQR_line_MHz": 59.6}, "Bi2": {"Vzz_1e21_V_per_m2": 2.48, "asymmetry": 0.0, "Vzz_axis": "along c (towards a neighbouring Pd)", "isotope": "209Bi", "quadrupole_coupling_size_MHz": 25.3, "highest_NQR_line_MHz": 4.22}}}, "structure": {"origin_choice": 2, "cell": {"a": 4.786, "c": 10.7}, "sites": [["La", "2c", 0.25, 0.25, 0.232], ["Pd", "2a", 0.75, 0.25, 0], ["Pd", "2c", 0.25, 0.25, 0.627], ["Bi", "2b", 0.75, 0.25, 0.5], ["Bi", "2c", 0.25, 0.25, 0.8737]], "relaxed_in": "r²SCAN+rVV10", "starting_structure": "a calculated one from the Open Quantum Materials Database"}, "ground_state": {"method": "r²SCAN+rVV10", "program": "our DFT code", "energy_above_hull_meV_per_atom": 64, "magnetic_order": "none"}, "notes_on_the_results": {"notes": ["At Bi2, a coarser mesh of k-points changes the gradient by 5%.", "By Löwdin's projections, Bi1's p orbital along the axis of Vzz holds 1.26 electrons, and the two across it 1.05 each on average; Bi2's p orbital along the axis of Vzz holds 1.16 electrons, and the two across it 1.20 each on average. These counts move charge from anions to cations, so they compare only between sites with like neighbours, and to about 0.03 electron. In our tests such counts followed large changes of a gradient, but not always those of about 10%.", "The gradient at Pd1 and Pd2 is what is left of large parts that cancel. In our repeats of gradients over 0.3 × 10²¹ V/m² that passed our other checks, our DFT code's and VASP's sizes differed by over a quarter at 3 of 36 sites of Pd and 12 of 55 of Pt.", "At La, Pd1 and Pd2, a coarser mesh of k-points may change the gradient by up to a quarter, or by 0.04 × 10²¹ V/m² where it is small."]}, "run_times": {"this_property": ["Our DFT code, r²SCAN+rVV10 single point with electric field gradients, 2 runs (10 atoms, 800 eV cutoff): 66 s (768 k-points) and 2.7 min (1,620 k-points) on 16 vCPUs (Intel Xeon).", "Our DFT code, r²SCAN+rVV10 single point (10 atoms, 384 k-points): 55 s on 4 vCPUs (Intel Xeon).", "Together these used 65 vCPU-minutes."]}}